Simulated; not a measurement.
{"step": "cyclo[CH(O)CHCH2CH2CHCH]* → chd* + O*", "abbreviations": {"chd": "1,3-cyclohexadiene, C6H8"}, "face": "Rh(100)", "about": "Part of a network of reactions for the thermal atomic layer deposition of Rh on itself. The slab was cut from the crystal at rev-vdW-DF2's lattice (a = 3.811 Å), and is 7.6 Å thick, with its lowest 60% of atoms held. In rev-vdW-DF2 its surface energy is 14% above that of the lowest face that was tried, (111). In rev-vdW-DF2's tests of this slab with Cl, CO and an adatom, a finer k-mesh than the energies' moved an energy of adsorption by up to 0.01 eV (0.6%), a wider cell (where the site was the same) by 0.007 eV (0.4%), and more held layers by 0.02 eV (1.1%), where the percentages are of those energies' mean size.", "method": "Plane-wave PAW DFT in our DFT code. rev-vdW-DF2 made the structures and vibrations, from starts that learned potentials proposed, and r²SCAN+rVV10, optB88-vdW and RPBE are single points on those structures. optB88-vdW is close kin to rev-vdW-DF2, so their agreement shows little, and RPBE has no dispersion, so it binds large fragments too weakly. A star marks what is adsorbed. Each fragment is alone in its cell on a clean face, where a film that grows is crowded and rough. Energies are electronic, with no zero-point energy unless they say so. The slab is Rh80, with its lowest 48 atoms held, in a cell of 1.16 nm² by 25 Å, with a dipole correction. Its k-mesh is 2×2 shifted for structures and 3×3 for energies, which are extrapolated from a Gaussian smearing of 0.2 eV. Each energy had a search for lower electronic states. rev-vdW-DF2's also tested for a magnet, and the other methods have spin only where it found one. Wavenumbers are with the slab held still, so by the reduced mass the stretch of a bond to one of its atoms is too low, by up to about half where that atom is much the lighter. Reactants and products are each at their lowest found, and apart, from runs that aren't among those timed here. Atoms count as bonded within 1.22 times the sum of their covalent radii plus 0.1 Å, and hollows of different stacking aren't told apart.", "search": "The learned potential PET-MAD began 18 scans and 40 guesses with the bonds half made, and refined the lowest, which it also tried at 24 other places. Another learned potential climbed from 32 copies of the lowest tops. DFT tried 2 of the lowest paths, and a lower one may exist. Moves between sites and conformers are taken to be faster than the step. One calculator jumped between all these structures, which is the likely cause of any warning on its trajectory's energy.", "known_errors": ["Against 15 barriers of small molecules on Ru, Rh, Ir and NiAl, derived from measurements (three are those of functionals that match molecular beams, one of them RPBE), the mean absolute error was 0.41 eV (46% of the mean size) in rev-vdW-DF2, 0.50 (55%) in r²SCAN+rVV10, 0.35 (39%) in optB88-vdW and 0.16 (18%) in RPBE. On average rev-vdW-DF2 put the 7 from the gas 0.56 eV (77%) too low, the 5 splittings on the surface 0.29 eV (31%) too low and the 3 recombinations 0.28 eV (22%) too high. In rev-vdW-DF2, 29 differences between them of over 0.2 eV (0.87 on average) were 58% off, and 86% had the right sign. So rev-vdW-DF2 missed our pass mark (0.2 eV and 25%, with differences under 50% off and 85% right in sign). RPBE met it. Trends between faces are barely tested. No measured case had a halogen, a precursor or a large ligand, or was on Mo or a silicide.", "A random 162 steps were searched again on PET-MAD alone, about three times as hard and from another seed. In rev-vdW-DF2 its top was over 0.1 eV lower (about 14% of a typical barrier) in 24, and that much higher in 11. Only 10 of the lower ones were converged saddles that lead to the products, and those were at most 0.5 eV lower.", "As a test of the program alone, VASP made r²SCAN+rVV10 single points on the same structures for 1099 steps of smaller fragments without spin. Its barriers differed from our DFT code's by a mean 0.004 eV (0.6% of their mean size), and by at most 0.03."], "outcome": "The top is a saddle that was converged on DFT's forces, with a negative curvature along its mode. DFT relaxations from its two sides gave the structures before and after it. Those could stop at 0.05 eV/Å, so either may be a shelf and no true minimum.", "top_above_the_reactants_eV": {"rev-vdW-DF2": 0.87, "r²SCAN+rVV10": 0.97, "optB88-vdW": 0.84, "RPBE": 0.89, "range": "0.13 eV, 15% of their mean size (0.13 eV without RPBE)"}, "reaction_energy_eV": {"rev-vdW-DF2": -0.63, "r²SCAN+rVV10": -0.7, "optB88-vdW": -0.6, "RPBE": -0.59, "range": "0.11 eV, 17% of their mean size (0.10 eV without RPBE)", "signs": "agree"}, "rates": {"about": "By transition-state theory, at kT/h over the highest in free energy of the top and the two sides, with no tunnelling, diffusion or count of equivalent paths. Where two fragments meet, a constant is per site, and is to be multiplied by both coverages. The adsorbate's atoms vibrate harmonically on a rigid slab, with imaginary modes and those under 50 cm⁻¹ raised to that, which understates the entropy of what is loosely bound.", "°C": [200, 300, 400], "forward": {"rev-vdW-DF2_zero_point_change_to_the_top_eV": -0.08, "rev-vdW-DF2_prefactor_over_the_top_at_300_°C_per_s": "1.5e+13", "log10_rate_constant_per_s": {"rev-vdW-DF2": [4.7, 6.2, 7.3], "r²SCAN+rVV10": [3.7, 5.4, 6.6], "optB88-vdW": [5.0, 6.5, 7.5], "RPBE": [4.5, 6.0, 7.2], "range": [1.3, 1.1, 0.9], "range_without_RPBE": [1.3, 1.1, 0.9]}}, "backward": {"rev-vdW-DF2_zero_point_change_to_the_top_eV": 0.01, "rev-vdW-DF2_prefactor_over_the_top_at_300_°C_per_s": "2.7e+12", "log10_rate_constant_per_s": {"rev-vdW-DF2": [-3.7, -0.9, 1.1], "r²SCAN+rVV10": [-5.5, -2.4, -0.2], "optB88-vdW": [-3.1, -0.4, 1.5], "RPBE": [-3.4, -0.7, 1.3], "range": [2.4, 2.0, 1.7], "range_without_RPBE": [2.4, 2.0, 1.7]}}}, "in_rev-vdW-DF2": {"apart": {"cyclo[CH(O)CHCH2CH2CHCH]*": "O to 2 Rh; C to 1 Rh (×3)", "chd*": "C to 1 Rh (×4); H to 1 Rh", "O*": "O to 4 Rh"}, "along_the_path": {"before": {"eV_against_the_top_on_the_structures_mesh": -0.84, "parting_O1–C2_Å": 1.44, "bonded": "O to 2 Rh; C to 1 Rh (×3)"}, "top": {"eV_against_the_top_on_the_structures_mesh": 0.0, "parting_O1–C2_Å": 2.03, "bonded": "O to 2 Rh; C to 1 Rh (×3)"}, "after": {"eV_against_the_top_on_the_structures_mesh": -1.41, "parting_O1–C2_Å": 3.58, "bonded": "O to 4 Rh; C to 1 Rh (×4)"}}, "at_the_top": {"bonds_to_the_slab_Å": {"O1–Rh(s)": [1.93, 1.96], "C4–Rh(s)": [2.2], "C6–Rh(s)": [2.16], "C14–Rh(s)": [2.15]}, "own_bonds_Å": {"C2–C4": 1.44, "C4–C6": 1.43, "C6–C8": 1.51, "C8–C11": 1.53, "C2–C14": 1.46, "C11–C14": 1.54}, "bader_charge_e": -0.64, "bader_charges_e": {"O1": -0.74, "C2": 0.09, "C4": -0.08, "C6": -0.09, "C8": 0.04, "C11": 0.03, "C14": -0.09}, "work_function_eV": {"clean": 5.37, "with_it": 4.45}, "d_band_centre_of_the_bonded_atoms_when_clean_eV": -1.69, "largest_move_of_a_slab_atom_Å": 0.24, "wavenumbers_cm-1": "387i 81 99 135 148 226 295 347 371 400 432 506 509 577 724 786 807 810 857 905 936 941 967 1008 1069 1085 1100 1137 1189 1201 1290 1304 1332 1365 1381 1398 1414 2466 2856 2883 2912 2979 3007 3041 3055", "structure_Å": "O1 0.00 0.00 1.43; C2 -0.03 -1.69 2.55; H3 -0.23 -0.92 3.30; C4 1.34 -2.10 2.33; H5 2.13 -1.40 2.58; C6 1.63 -3.50 2.22; H7 2.68 -3.78 2.37; C8 0.64 -4.48 2.80; H9 0.81 -5.50 2.40; H10 0.89 -4.55 3.88; C11 -0.83 -4.08 2.65; H12 -1.36 -4.81 1.96; H13 -1.37 -4.25 3.60; C14 -1.09 -2.63 2.20; H15 -2.08 -2.28 2.54; Rh(s) -1.39 0.05 0.08; Rh(s) 1.43 0.06 0.09; Rh(s) 1.44 -2.71 0.22; Rh(s) -1.31 -2.65 0.07"}}, "run_times": ["a search for a fragment's poses with the learned potential PET-MAD (95 atoms): 792 s on 16 vCPUs (AMD EPYC).", "a search for a step's saddles with the learned potential PET-MAD (95 atoms): 993 s on 16 vCPUs (AMD EPYC).", "rev-vdW-DF2 search for a saddle and its ends in our DFT code, with the learned potential PET-MAD choosing the steps (95 atoms): 2,484 s on 16 vCPUs (Intel Xeon).", "rev-vdW-DF2 relaxation of a slab in our DFT code (80 atoms): 67 s on 16 vCPUs (Intel Xeon).", "rev-vdW-DF2 single point on a slab in our DFT code, with a search for lower electronic states, 3 runs (80 to 95 atoms): 36 to 740 s each on 16 vCPUs (AMD EPYC, Intel Xeon).", "r²SCAN+rVV10 single point on a slab in our DFT code, with a search for lower electronic states, 2 runs (80 to 95 atoms): 157 to 208 s each on 16 vCPUs (AMD EPYC).", "optB88-vdW single point on a slab in our DFT code, with a search for lower electronic states, 2 runs (80 to 95 atoms): 129 to 145 s each on 16 vCPUs (Intel Xeon).", "RPBE single point on a slab in our DFT code, with a search for lower electronic states, 2 runs (80 to 95 atoms): 52 to 153 s each on 16 vCPUs (AMD EPYC, Intel Xeon).", "searches for saddles and their ends with a learned potential, and not DFT (95 atoms): 6 s on one shared H100.", "rev-vdW-DF2 force constants of an adsorbate by finite differences in our DFT code, 3 runs (95 atoms): 619 to 1,847 s each on 16 vCPUs (AMD EPYC, Intel Xeon)."]}